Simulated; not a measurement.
{"property": "core-level binding energies and their shifts (XPS)", "surface": "hydroxylated anatase TiO₂(001), with 4.7 terminal OH per nm²", "species": "What this step leaves on the surface.", "step": "First ligand exchange, on hydroxylated anatase TiO₂(001), with 4.7 terminal OH per nm²: Ta(NMe₂)₅ binds at O–H and loses NMe₂ as HNMe₂", "equation": "O–H* + Ta(NMe₂)₅ → O–Ta(NMe₂)₄* + HNMe₂", "notation": "A star marks what is bound to the surface. NMe₂ is dimethylamido.", "molecules": ["Ta(NMe₂)₅, pentakis(dimethylamido)tantalum (PDMAT)", "HNMe₂, dimethylamine"], "structure_from": "r²SCAN+rVV10 in our DFT code relaxed it, after a search with a learned potential. In that functional the step's energy is -1.59 eV, where a negative one is downhill. That doesn't show that the step occurs, and the product may have lower forms.", "series": ["Core levels after a step on several surfaces: Ta(NMe₂)₅ binds at X–H and loses NMe₂ as HNMe₂, changing the surface"], "slab": "The slab was cut from the bulk crystal, with 4 trilayers, of which the lowest 2 are held. Split water has opened every third row of its Ti–O–Ti bridges, at places that were sought with the learned potential PET-MAD and ranked in r²SCAN+rVV10. Its back has the same ending, which is held too. Here its cell has 78 O, 36 Ti, 35 H, Ta, 8 C and 4 N in all, on 1.28 nm², which makes 0.78 of the added species per nm². The spacing of the opened rows is this cell's, and the slab leaves out the real clean face's reconstruction. One OH in six gives no hydrogen bond.", "definition": "A binding energy is the energy that takes one electron out of that atom's core shell, with the other electrons relaxed and the nuclei held, as in the main line of an X-ray photoelectron spectrum (XPS). It counts from the clean face's vacuum level, with the substrate's own lines held where they are on the clean face, as spectra are aligned in practice. A measured spectrum counts from the sample's Fermi level, and so lies several eV lower, so it's the distances between the lines here, the substrate's included, that compare with one. A shift is this line less the other, so that a positive one is a higher binding energy. Its initial-state part is the change in the depth of the shell's Kohn–Sham level without a hole, and its final-state part is the rest, which is negative where the hole is better screened. Satellites, multiplets and vibrations are left out.", "method": "Plane-wave PAW DFT in VASP 6.6.1, in r²SCAN, HSE06 and PBEsol, all on that one structure, with a cutoff of 450 eV, real-space projectors, Gaussian smearing of 0.05 eV, a shifted 2×2 mesh, and the Coulomb kernel cut off across the vacuum. The PAW files are O, Ti_sv, H, Ta_pv, C and N_GW. Each energy is the difference of two self-consistent total energies, with and without the hole (ΔSCF). The hole is spherical and has no spin, and the rest of the core is frozen. The runs have no spin. The electron leaves the slab. Our own classical correction turns the thin slab, with a hole in every cell, into a thick solid with one hole. It treats the hole as a charge in a layered dielectric (after Komsa and Pasquarello, Phys. Rev. Lett. 110, 095505, 2013), whose permittivity is the slab's own answer to a field in r²SCAN. With a hole the bands' fillings are held, with few or no empty bands, so VASP's warnings of too few bands and of their order are expected. The energy is minimised until a step gains under 3 meV, or for at most 16 steps (twice, if those still gain over 30), in PBEsol from the ground state's orbitals, and then in each other functional from the last one's. That aims at the state which grows out of the ground state, though where the hole pulls an empty level down, electrons can drift into it. HSE06 took one point of that mesh, plus r²SCAN's change from there to the whole mesh. Charges are Bader's, from critic2, and count the hole's own. They're only a rough guide to a shift, since a hole makes its atom's basin swell, and the border between two atoms of one element moves easily. So a species' gain of Bader electrons overstates what the hole draws from the slab, most of all where its atom is bonded to the surface. A bond here is a distance within about 0.4 Å of the sum of two covalent radii.", "scale": "The calculation gives only differences, so each functional is made to match one measured line of each element, which no shift depends on: Ta 4f7/2 at 21.6 eV from the Fermi level in tantalum (as given by the X-Ray Data Booklet), with HSE06 made to match r²SCAN on TaCl5 gas instead; N 1s at 405.52 eV in NH3 gas (as given by Jana and Herbert, 2023); C 1s at 290.84 eV in CH4 gas (as given by Wang and Chong, 2025); O 1s at 539.9 eV in H2O gas (as given by Ozaki et al., 2016); Ti 2p3/2 at 453.8 eV from the Fermi level in titanium (as given by the X-Ray Data Booklet), with HSE06 made to match r²SCAN on TiCl4 gas instead. ", "known_errors": "Our lab check was on OH, water and small molecules on oxides, half of them on TiO₂. r²SCAN missed 14 measured shifts between two lines of one element in one sample by 0.30 eV on average, or 11% of their mean size (HSE06 by 0.31 eV and PBEsol by 0.29 eV), and by 1.1 at most, and had the right sign in 14 of the 14 of 0.2 eV or more. It missed 4 distances between lines of unlike elements by 0.34 eV on average, or 0.16% (HSE06 by 0.26 eV and PBEsol by 0.53 eV), and by 0.5 at most. That met our own marks. It had no case like this one, with such a species on this sort of substrate, so these values' errors may be larger. A transition metal's own line in a compound is less sure: r²SCAN missed 6 measured shifts of Ti, Cr, Fe and Co between gases by 0.45 eV on average, or 18% (HSE06 by 0.30 eV). The scale of Ta and Ti is set in a metallic crystal, and carries over to other materials less well. On such scales r²SCAN's binding energies of gases were off from measurements by -0.1 to +0.1 eV for Sn, -1.2 to -0.3 eV for Ti, -1.1 to -0.3 eV for Cr, +0.3 to +0.4 eV for Fe and +0.2 to +0.9 eV for Co (at most 0.3%), and no other element was tested. A distance between such a line and another element's has that error too, and shifts between like compounds should be surer. On the molecules by which we chose the PAW files, r²SCAN's shifts differed on average from those of all-electron PySCF, whose whole core relaxes, by 0.19 eV for Ta (6%; 3 molecules; 0.07 eV in the final-state part alone), 0.04 eV for N (1%; 8 molecules; 0.02 eV in the final-state part alone), 0.05 eV for C (1%; 10 molecules; 0.03 eV in the final-state part alone), 0.03 eV for O (2%; 8 molecules; 0.05 eV in the final-state part alone) and 0.09 eV for Ti (3%; 3 molecules; 0.10 eV in the final-state part alone). In tests on a few insulators and semiconductors, a line moved by 0.03 eV on average and 0.16 at most with the holes twice as far apart, at the same coverage (21 holes, in PBEsol); by 0.03 eV on average and 0.10 at most with a thicker slab (9 holes, in PBEsol); by 0.01 eV on average and 0.08 at most with a finer k-mesh (15 holes, in PBEsol); by 0.03 eV on average and 0.13 at most with a cutoff of 600 eV and exact projectors (9 holes, in r²SCAN). Between our thin slabs of one compound, the distance of the substrate's own lines from each other varies by up to about 0.4 eV (0.7 in SrTiO₃). No shift of a surface species from a free molecule was checked against measurements, and such a one also has the error of the face's vacuum level. The lines are for this coverage, and include the field of the species in the other cells. In three PBEsol tests outside metals, a quarter of the coverage moved a line by 0.14 to 0.37 eV, or 14 to 27% of the species' change to the vacuum level. A line also depends on its structure: bonds 0.02 Å shorter moved one molecule's Hf 4f by 0.22 eV.", "substrate": {"about": "Its own lines are of a hole on one atom near the clean slab's middle, which is only 5 Å under its outermost atoms, moved by their initial-state shifts to the mean of that element's atoms there.", "binding_energy_eV": {"Ti 2p3/2": {"r²SCAN": 463.5, "HSE06": 463.84, "PBEsol": 463.03}, "O 1s": {"r²SCAN": 535.65, "HSE06": 535.76, "PBEsol": 535.69}}, "standard_deviation_of_those_atoms'_levels_in_r²SCAN_eV": {"Ti": 0.06, "O": 0.12}, "electronic_permittivity_in_the_slab's_middle_in_r²SCAN": 5.7, "change_of_the_vacuum_level_from_the_clean_face's_in_r²SCAN_eV": -1.33}, "lines": [{"line": "Ta 4f7/2", "atom": "Ta1", "which_is": "Ta in C8H24N4Ta, bonded to 4 N, and to O of the surface", "atoms_like_it_with_itself": 1, "bond_lengths_ang": {"N": [1.94, 1.95, 2.04, 2.06], "surface O": [2.1]}, "height_over_the_clean_face's_outermost_heavy_atom_ang": 2.2, "binding_energy_eV": {"r²SCAN": 30.45, "HSE06": 30.42, "PBEsol": 29.96}, "shifts": [{"from": "free Ta(NMe2)5's Ta bonded to 5 N", "eV": {"r²SCAN": 1.08, "HSE06": 1.08, "PBEsol": 1.07}, "initial-state_part_in_r²SCAN_eV": 1.88, "final-state_part_in_r²SCAN_eV": -0.8}], "in_r²SCAN": {"bader_charge_without_and_with_the_hole_e": [2.56, 2.3], "species'_gain_of_bader_electrons_with_the_hole": 0.21, "correction_for_the_hole's_images_already_included_eV": 3.07}}, {"line": "N 1s", "atom": "N2", "which_is": "N in C8H24N4Ta, bonded to 2 C and Ta", "atoms_like_it_with_itself": 4, "bond_lengths_ang": {"C": [1.45, 1.45], "Ta": [1.95]}, "height_over_the_clean_face's_outermost_heavy_atom_ang": 2.5, "binding_energy_eV": {"r²SCAN": 403.66, "HSE06": 403.71, "PBEsol": 403.82}, "shifts": [{"from": "free Ta(NMe2)5's N bonded to 2 C and Ta (the mean of 5 such atoms, at 402.88 eV in r²SCAN, which lie from 402.74 to 403.32)", "eV": {"r²SCAN": 0.78, "HSE06": 0.77, "PBEsol": 0.77}, "initial-state_part_in_r²SCAN_eV": 1.75, "final-state_part_in_r²SCAN_eV": -0.97}], "in_r²SCAN": {"bader_charge_without_and_with_the_hole_e": [-1.25, -1.18], "species'_gain_of_bader_electrons_with_the_hole": 0.13, "range_of_the_like_atoms'_initial-state_shifts_from_this_one_eV": [-0.26, 0.35], "correction_for_the_hole's_images_already_included_eV": 3.06}}, {"line": "C 1s", "atom": "C3", "which_is": "C in C8H24N4Ta, bonded to 3 H and N", "atoms_like_it_with_itself": 8, "bond_lengths_ang": {"H": [1.09, 1.1, 1.1], "N": [1.45]}, "height_over_the_clean_face's_outermost_heavy_atom_ang": 5.1, "binding_energy_eV": {"r²SCAN": 291.26, "HSE06": 291.28, "PBEsol": 291.23}, "shifts": [{"from": "free Ta(NMe2)5's C bonded to 3 H and N", "eV": {"r²SCAN": 0.59, "HSE06": 0.59, "PBEsol": 0.58}, "initial-state_part_in_r²SCAN_eV": 1.39, "final-state_part_in_r²SCAN_eV": -0.8}], "in_r²SCAN": {"bader_charge_without_and_with_the_hole_e": [0.35, -0.75], "species'_gain_of_bader_electrons_with_the_hole": 0.14, "range_of_the_like_atoms'_initial-state_shifts_from_this_one_eV": [-0.2, 0.31], "correction_for_the_hole's_images_already_included_eV": 3.34}}, {"line": "O 1s", "atom": "O4", "which_is": "surface O bonded to Ti, and to Ta of the species", "atoms_like_it_with_itself": 1, "bond_lengths_ang": {"Ti": [1.79], "species Ta": [2.1]}, "hydrogen_bonds": ["accepted from O, 1.63 Å from the H"], "height_over_the_clean_face's_outermost_heavy_atom_ang": 0.1, "binding_energy_eV": {"r²SCAN": 535.49, "HSE06": 535.5, "PBEsol": 535.58}, "shifts": [{"from": "the substrate's own line", "eV": {"r²SCAN": -0.16, "HSE06": -0.25, "PBEsol": -0.11}, "initial-state_part_in_r²SCAN_eV": -0.38, "final-state_part_in_r²SCAN_eV": 0.22}], "in_r²SCAN": {"bader_charge_without_and_with_the_hole_e": [-1.17, -0.74], "correction_for_the_hole's_images_already_included_eV": 2.78}}], "agreement_of_the_functionals": {"shifts_whose_sign_they_agree_on": 4, "shifts_whose_sign_they_disagree_on": 0, "their_mean_span": "0.05 eV, or 7% of the shifts' mean size"}, "clean_face's_top_atoms'_binding_energies_in_r²SCAN_eV": ["O bonded to H and Ti, 0.1 Å deep: 536.17", "O bonded to H and Ti, 0.1 Å deep: 536.97", "O bonded to 2 Ti, 0.9 Å deep: 535.73", "O bonded to 3 Ti, 1.9 Å deep: 535.79", "O bonded to 3 Ti, 3.5 Å deep: 535.63"], "structure": {"about": "In Å, with z along the outward normal. The atoms with lines are numbered, and the rest of the species and the slab's nearest atoms follow.", "cell_ang": [[11.325, 0.0, 0.0], [0.0, 11.325, 0.0], [0.0, 0.0, 27.0]], "atoms": ["Ta1 0.00 0.00 0.00", "N2 -1.69 -0.92 0.34", "C3 -0.18 -0.72 2.98", "O4 -0.14 -0.57 -2.02", "C 1.79 -2.42 0.05", "N 1.83 -0.96 -0.04", "C 2.84 -0.44 0.88", "H 2.80 -2.83 -0.11", "H 1.15 -2.84 -0.73", "H 1.44 -2.76 1.03", "H 2.85 0.65 0.89", "H 3.83 -0.77 0.56", "H 2.67 -0.78 1.91", "C 1.35 2.52 -0.65", "N 0.07 1.92 -0.29", "C -0.98 2.88 -0.05", "H 2.07 1.76 -0.97", "H 1.77 3.09 0.18", "H 1.23 3.20 -1.50", "H -0.75 3.51 0.82", "H -1.93 2.38 0.10", "H -1.09 3.55 -0.92", "C -1.93 -2.31 0.03", "C -2.83 -0.29 0.98", "H -1.04 -2.81 -0.33", "H -2.71 -2.43 -0.73", "H -2.27 -2.84 0.94", "H -3.13 -0.87 1.86", "H -2.57 0.72 1.32", "H -3.67 -0.23 0.29", "C 0.70 1.45 2.70", "N 0.13 0.31 2.01", "H 0.91 2.26 2.01", "H 0.00 1.83 3.47", "H 1.63 1.19 3.22", "H 0.72 -1.06 3.51", "H -0.87 -0.35 3.75", "H -0.63 -1.59 2.50", "H 2.63 -0.80 -1.45", "H -0.23 -2.17 -2.31", "Ti -0.28 0.25 -3.60", "H 7.16 -1.78 -2.20", "O -0.25 -3.16 -2.43", "H 3.64 -2.35 -2.32", "O 3.49 1.92 -3.05", "O 3.84 -3.34 -2.38", "O -0.33 1.98 -3.13", "O 7.28 -0.79 -2.18", "O 6.83 -3.33 -2.36", "O 3.33 -0.84 -2.21", "O 1.60 3.58 -4.21", "O 1.59 0.06 -4.13", "O -0.29 5.26 -3.05", "Ti -0.29 3.63 -3.88", "O -2.15 -0.03 -4.10", "H 5.87 -3.32 -2.19", "Ti 3.49 3.56 -3.84", "O 3.46 5.18 -3.02", "Ti 3.49 0.22 -3.66", "O -2.18 3.61 -4.23"]}, "run_times": ["the ground state of a slab in VASP, in PBEsol and then r²SCAN, with its answer to a field (162 atoms): 1,416 s on 16 vCPUs (AMD EPYC).", "the ground state of a slab in VASP, in PBEsol and then r²SCAN and then HSE06 (162 atoms): 3,296 s on 16 vCPUs (Intel Xeon).", "a core hole of a slab in VASP, in PBEsol and then r²SCAN, 4 runs (162 atoms): 883 to 1,191 s each on 16 vCPUs (AMD EPYC).", "a core hole of a slab in VASP, in PBEsol and then r²SCAN and then HSE06, 4 runs (162 atoms): 2,257 to 3,740 s each on 16 vCPUs (AMD EPYC, Intel Xeon)."]}